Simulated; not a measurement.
{"formula": "AuIn5S8", "space_group": "F-43m", "property": "relaxed structure and formation energy", "method": {"name": "r²SCAN", "program": "dft", "known_error": "On compounds other than oxides and halides in our tests, it missed measured formation enthalpies by 0.06 eV per atom and volumes by 1.6% on average. Its competing phases and elements may have used any of our builds. Put on one zero, their energies agreed within 0.13 meV per atom in nine of ten, but about one magnetic run in fifty ended in another state."}, "notes": ["A learned potential took the relaxation's first steps, and DFT finished it. No distortion of lower symmetry was looked for, except any that an order of spins or orbitals brings, so the crystal may be unstable against one.", "The values with spin–orbit coupling rest on a further run, with no atom moved. All the others leave it out.", "The hull is built from a list of measured and predicted phases of these elements, in the same method. Most of those were relaxed by a learned potential and then loosely by DFT, which in a few left the potential's cell as it was.", "In our tests the cohesive energies of 22 transition metals missed by 0.4 eV per atom on average, and a compound carries its elements' errors in proportion.", "A label such as In1 counts that element's sites, in the structure's order.", "The formation energy is relative to fcc Au, tetragonal In and orthorhombic S₈.", "Our list of phases has no other structure of this formula, so none was compared.", "Its two gaps alone don't show whether spin–orbit coupling has inverted the bands."], "caution": "Some of these results are doubtful; see the notes after them.", "structure": {"cell": {"a": 10.857}, "sites": [["Au", "4a", 0, 0, 0], ["In", "4c", 0.25, 0.25, 0.25], ["In", "16e", 0.6305, 0.6305, 0.6305], ["S", "16e", 0.3838, 0.3838, 0.3838], ["S", "16e", 0.8684, 0.8684, 0.8684]], "relaxed_in": "r²SCAN", "before_relaxation": {"source": "a calculated one from the Alexandria database", "space_group": "F-43m", "cell": {"a": 10.958}, "sites": [["Au", "4a", 0, 0, 0], ["In", "4c", 0.25, 0.25, 0.25], ["In", "16e", 0.6306, 0.6306, 0.6306], ["S", "16e", 0.3842, 0.3842, 0.3842], ["S", "16e", 0.8685, 0.8685, 0.8685]]}}, "values": {"formation_energy_eV_per_atom": -0.678, "energy_above_hull_meV_per_atom": 22, "cohesive_energy_eV_per_atom": 3.47, "band_gap_eV": 0.15, "gap_is_direct": false, "least_direct_gap_eV": 0.28, "density_g_per_cm3": 5.33, "volume_Å3_per_atom": 22.85, "magnetic_order": "none", "formation_energy_with_spin_orbit_eV_per_atom": -0.675, "band_gap_with_spin_orbit_eV": 0.09, "least_direct_gap_with_spin_orbit_eV": 0.26, "dimensions_of_bonding": 3, "is_polar": false, "nearest_neighbours_Å": {"Au–S": 2.47, "In–S": 2.52}, "neighbours": {"Au": "4 S at 2.47 Å [AuS₄ tetrahedron]", "In1": "4 S at 2.52 Å [InS₄ tetrahedron]", "In2": "6 S (3 at 2.58 and 3 at 2.69 Å) [InS₆ octahedron, angles 83 to 94°]", "S1": "4 In (1 at 2.52 and 3 at 2.69 Å)", "S2": "1 Au at 2.47 Å and 3 In at 2.58 Å"}, "shortest_distances_of_other_pairs_Å": {"In–In": 3.67}, "lowest_mixture_of_other_formulas": [{"formula": "In2S3", "space_group": "I4_1/amd", "share_of_atoms": 0.714, "formation_energy_eV_per_atom": -0.767, "structure_is_from": "the Materials Project"}, {"formula": "AuInS2", "space_group": "R-3m", "share_of_atoms": 0.286, "formation_energy_eV_per_atom": -0.534, "structure_is_from": "OQMD"}], "energy_above_that_mixture_meV_per_atom": 22}, "notes_on_the_results": {"notes": ["With a gap as narrow as this crystal's, r²SCAN can put the wrong valley lowest, as it does in Ge.", "Through its 4 S, Au shares corners with 12 In. Through its 4 S, In1 shares corners with 12 In (In–S–In 121°). Through its 6 S, In2 shares edges with 6 In, and corners with 3 Au and 3 In (In–S–In 121°).", "The relaxed crystal is itself among the listed phases, one built by analogy with a form of AgIn₅S₈.", "No moments survive from a start with parallel spins.", "The band gap is indirect, from a point near k = (0.4, 0.4, 0) to Γ. The least direct gap lies at Γ. Here k is in the reciprocal axes of the conventional cell.", "In r²SCAN, a gap as narrow as this crystal's is often half the real one, or less."]}, "run_times": {"relaxation_and_ground_state": ["The learned potential PET-MAD, first guess at the structure, which DFT may not use (14 atoms): 10 s on 4 vCPUs (Intel Xeon).", "r²SCAN single point, 6 runs (14 atoms): from 9 s (4×4×4 k-mesh, light settings) to 18 s (4×4×4 k-mesh, spin-polarised, light settings) on 4 vCPUs (AMD EPYC), summing to 77 s.", "r²SCAN relaxation (14 atoms, 4×4×4 k-mesh, 6 steps): 25 s on 4 vCPUs (AMD EPYC).", "r²SCAN single point with band energies, 3 runs (14 atoms, 4×4×4 k-mesh): from 13 s (bands at 13 k-points) to 21 s (bands at 33 k-points) on 4 vCPUs (AMD EPYC), summing to 49 s.", "r²SCAN+SOC single point with band energies, 2 runs (14 atoms, 4×4×4 k-mesh): 12 s (with a search for the band edges over many further k-points) and 14 s (bands at 7 k-points) on 16 vCPUs (AMD EPYC).", "Together these used 18 vCPU-minutes."]}}